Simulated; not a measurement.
{"formula": "TbFe4Al9Si6", "space_group": "P4_2/nmc", "property": "Mössbauer parameters", "of": {"nucleus": "57Fe"}, "method": {"name": "r²SCAN", "program": "our DFT code", "known_error": "In our tests its isomer shifts missed 37 measured ones by 0.07 mm/s on average, and its splittings were typically a quarter off, but far more in FeSi, FeP and FeSe and where d orbitals are nearly degenerate."}, "notes": ["The parameters are for atoms at rest. Velocities are for the γ ray of 14.41 keV. The splitting has the sign of eQVzz, for the excited level's tabulated quadrupole moment Q of +160 mb (Stone, IAEA, INDC(NDS)-0833, 2021). A site's number counts its element's sites in the structure's order.", "The remaining notes are on the crystal's structure and ground state.", "Tb is calculated as trivalent, with its 4f electrons held in the core, so their moment and levels are left out. Its PAW file is pslibrary's, regenerated with an added f projector that was set by agreement with VASP."], "caution": "The crystal's structure or ground state is in some doubt; see the notes after the results.", "structure": {"origin_choice": 2, "cell": {"a": 8.598, "c": 15.078}, "sites": [["Tb", "4d", 0.25, 0.25, 0.1641], ["Fe", "8f", 0.0052, 0.9948, 0.25], ["Fe", "8g", 0.25, 0.028, 0.4995], ["Al", "4c", 0.75, 0.25, 0.5245], ["Al", "8g", 0.25, 0.0678, 0.3394], ["Al", "8g", 0.25, 0.5941, 0.6471], ["Al", "16h", 0.0048, 0.547, 0.4192], ["Si", "8g", 0.25, 0.0106, 0.8116], ["Si", "8g", 0.25, 0.1128, 0.9702], ["Si", "8g", 0.25, 0.5928, 0.1943]], "relaxed_in": "r²SCAN", "starting_structure": "a measured one from the Crystallography Open Database"}, "values": {"sites": {"Fe1": {"isomer_shift_mm_per_s": 0.22, "quadrupole_splitting_mm_per_s": 0.65, "Vzz_1e21_V_per_m2": 3.66, "asymmetry": 0.62, "Vzz_axis": "at right angles to c"}, "Fe2": {"isomer_shift_mm_per_s": 0.04, "quadrupole_splitting_mm_per_s": -0.31, "Vzz_1e21_V_per_m2": -1.74, "asymmetry": 0.61, "Vzz_axis": "at 53° to its shortest bond (to Si)"}}, "mean_isomer_shift_mm_per_s": 0.13}, "ground_state": {"method": "r²SCAN", "program": "our DFT code", "energy_above_hull_meV_per_atom": 0, "magnetic_order_without_4f_moments": "none"}, "notes_on_the_results": {"notes": ["By Löwdin's projections, Fe1's d orbitals hold 7.17 electrons, and dxy + dx²−y² − (dxz + dyz)/2 − dz² is +0.15, with z along the axis of Vzz; Fe2's d orbitals hold 7.23 electrons, and dxy + dx²−y² − (dxz + dyz)/2 − dz² is −0.06, with z along the axis of Vzz. These counts move charge from anions to cations, so they compare only between sites with like neighbours, and to about 0.03 electron. A positive imbalance makes Vzz more positive, but uneven p orbitals, which aren't counted, often outweigh it.", "The isomer shift is against α-iron, at room temperature, from the density at the nucleus by a straight line that is fitted to the measured shifts of 37 sites. Any hyperfine field from the 4f moments of Tb is left out.", "The remaining notes are on the crystal's structure and ground state.", "The ground state's bands, in r²SCAN, touch or overlap only slightly, and that functional can close a real gap."]}, "run_times": {"this_property": ["Our DFT code, r²SCAN single point with electric field gradients, 2 runs (80 atoms): 27 s (75 k-points) and 1.7 min (100 k-points) on 16 vCPUs.", "Our DFT code, r²SCAN single point (80 atoms, 96 k-points): 2.2 min on 16 vCPUs (Intel Xeon).", "Together these used 70 vCPU-minutes."]}}